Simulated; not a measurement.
{"title": "Selective deposition: a molecule's loss from a full layer of PhCOOH [benzoic acid] on amorphous Si₃N₄ with 4.3 NH₂ and 4.3 NH per nm², by heat", "notation": "A star marks what is bound to the surface. Where an atom or a bond is called the face's, it may be the layer's.", "scope": "Only a few sorts of loss were searched, and “the by-product” is whatever leaves the layer. The molecule's going back as it came isn't among them. A step that takes a proton of the face's was tried only for a molecule with one nearby. No other isomer of what leaves was searched.", "series": [{"series": "Selective deposition: a molecule's loss from a layer of PhCOOH [benzoic acid] on each surface, by heat", "what_changes": "the surface"}, {"series": "Selective deposition: a molecule's loss from a layer of each inhibitor on amorphous Si₃N₄ with 4.3 NH₂ and 4.3 NH per nm², by heat", "what_changes": "the inhibitor"}], "method": {"slab": "The slab was cut from a glass that learned NEP potentials quenched from the melt, and that r²SCAN+rVV10 relaxed to zero stress. Its lower part is held, and the cut bonds there are capped with H. The learned PET-MAD-S 1.6 annealed both the glass and the slab's top, and r²SCAN+rVV10 then chose among several forms. It carries a layer of C₇H₅O₂ from PhCOOH, held by O–Si bonds, in place of some of the face's NH₂ (PhCOOH + NH₂* → C₇H₅O₂* + NH₃), with 5 in the cell, or 4.3 per nm². Learned potentials proposed that packing, and it's full by our own criterion. For each sort of loss up to three molecules were tried, from the half that the potential finds better held (or the nearest pairs, for a disulfide), and the easiest is given. A weaker one may go sooner, and the last ones later. For this record DFT relaxed all but the 39 held atoms of the slab's 160 (Si₃₁C₃₅H₄₃N₄₁O₁₀), in a periodic cell of 10.73 by 10.87 Å at 87° (1.16 nm²) that is 30 Å high.", "dft": "Plane-wave PAW DFT, with a cutoff of 540 eV (around which the plane waves fade out), the Γ point alone, Gaussian smearing of 0.01 eV and a dipole correction. Each gas is one molecule in a box, at the same cutoff. Structures were converged on r²SCAN+rVV10's own forces, to 0.03 eV/Å unless a doubt says otherwise, by our optimiser, in which a learned potential only chooses the next point. Each energy is then a single point with a search for lower electronic states, magnetic ones included. The values in HSE06-D3(BJ), optB88-vdW, rev-vdW-DF2 and ωB97M-V are such single points on r²SCAN+rVV10's structures, and not those methods' own minima or saddles. ωB97M-V was run only where r²SCAN+rVV10 gives the slab a gap of over 1.2 eV in all the states concerned.", "search_for_reactions": "The sorts of reaction were chosen by rule, from the molecule's groups and the face's sites. Each was searched with the potential PET-MAD (PET-MAD-S 1.6, learned from r²SCAN without spin), with D3(BJ) added, from many conformers at a few sites of each kind, by climbing from half-made bonds and by driving them. DFT followed the likeliest paths of the likeliest sorts, going by their tops and by how firmly their products are held. A product is its own path's, and a lower one may lie at another site. A saddle has a negative curvature in DFT, and was followed down on both sides. No barrier was searched for between the layer and a path's own start. A lower path, or another reaction altogether, may exist.", "states": "All of these are r²SCAN+rVV10's, unless a key names another method. An atom's number is its place in the cell, and a bonded neighbour is any atom within about 1.3 times the sum of the covalent radii, which at a saddle can be a mere contact. Energies count from the surface before the step, with any arriving gas far away. An imaginary wavenumber is from DFT's curvature along a direction that the optimiser's model gave, so its size is a lower limit. A slab's gap and edges are those of the whole thin slab at its k-points, surface states and underside included, so they aren't the material's own. Where a molecule has no bound empty level, its LUMO is a state of its box. The dipole is the whole cell's, and is positive where its positive end is on top. Lists of vibrations hold the other atoms still, and so can give a smaller imaginary one. Positions are those of the molecule and the atoms that hold it, with the vacuum along +z."}, "known_errors": ["This method's transition states missed our check against measurements: r²SCAN+rVV10 put 18 of 19, mostly of small molecules on silicon and metals, lower against the gas than experiments do, and was off by 0.38 eV on average (76% of their mean size, or 3.7 decades in a rate at 250 °C), and rev-vdW-DF2 by 0.30 eV (59%). A second check judged r²SCAN+rVV10's mean errors by pass marks that we fixed beforehand. Its measurements are mostly of small molecules, and its desorptions mostly of weakly bound ones, near 200 K. The 55 free-energy barriers to desorption from metals were 22% off, mostly too high, which passes, but is no better than guessing one value for all (rev-vdW-DF2 was 30% off, mostly too low, and misses). Without Au and Ag r²SCAN+rVV10's error is 32%, which would miss. The 31 on bare oxides and graphite were 18% off, which passes (rev-vdW-DF2 was 29% off, and misses). The 20 prefactors of desorption were 1.5 decades off, mostly too high, which only just passes, but is no better than guessing one value for all. The 16 free-energy barriers to a first reaction on metals were 26% off, mostly too low, which misses (rev-vdW-DF2 was 26% off, mostly too low, and misses). The 14 free-energy barriers to a layer's decomposition on metals were 51% off, mostly too high, which misses, and is no better than guessing one value for all (rev-vdW-DF2 was 50% off, and misses). The worst was four times too high, in a perfect layer that left its fragments no free site, and 3 more layers gave no value. The 10 chances that a precursor reacts at a collision were 4.2 decades off, too high in 8, which misses, and is no better than guessing one value for all (rev-vdW-DF2 was 4.0 decades off, too high in 8, and misses). About half of those references are our estimates from the dose that saturates a face, whereas the calculation is for its best site. The 12 chances that H₂ or CH₄ reacts at a collision with a metal were 1.6 decades off, too high in 12, which passes (rev-vdW-DF2 was 1.0 decades off, too high in 10, and passes). The 43 full layers' densities were 27% off, which misses. On metals the outcome was right for 42 of 43 molecules that react on heating, and 18 of 27 that leave whole, which misses. Another 5 of its slowest cases hadn't ended. No rate was checked for a precursor of Mo, Ru or Hf, on a native oxide, or for any precursor on a layer.", "Outside the rates, energies are electronic ones, extrapolated to no smearing, with no zero-point, thermal or entropy terms and no spin–orbit coupling. They hold for this slab and coverage, and the slab's size wasn't varied for this case.", "The layer is one small, perfect patch, and its neighbours' rearranging adds noise to every energy. A molecule beside a gap, a step or an earlier loss may go much sooner. One that has made further bonds to the face or to its neighbours, which this layer leaves out, may go much later.", "These are calculated steps on ideal slabs, and no forecast of whether or where a film grows, even where the methods agree. A rule that we built on such steps called 22 of 50 published cases of selective deposition rightly (44%), where always saying “no selectivity” gets 25.", "The Si₃N₄ slab isn't in its lowest form. The values here count from the slab as it was prepared, unless they say otherwise."], "doubts": ["This is one patch of 1.2 nm² of one glass, whose sites differ from each other and from other patches'. Its top has tetrahedra that share an edge, which may be unusually reactive.", "Some of these results are doubtful; see the notes after them."], "reactions": [{"sort": "leaving with a proton of the face's", "equation": "C₇H₅O₂* + H* → PhCOOH", "reacting_bonds": {"where_the_path's_search_began": "with the proton of an NH bonded to two Si, for the first molecule that was tried", "bonds_to_form": ["H87–O119"], "bonds_to_break": ["N68–H87", "O121–Si62"]}, "outcome": "One saddle was found on the path.", "doubts": ["Some of these results are doubtful; see the notes after them."], "values": [{"quantity": "energy of the highest saddle, from the surface before it", "eV": {"r²SCAN+rVV10": 2.51, "HSE06-D3(BJ)": 2.5, "optB88-vdW": 2.32, "rev-vdW-DF2": 2.26, "ωB97M-V": 2.63}, "agreement": "The slab's 5 methods with dispersion agree on the sign, and span 0.37 eV, or 15% of r²SCAN+rVV10's value."}, {"quantity": "reaction energy with all the products on the surface, from the surface before it", "eV": {"r²SCAN+rVV10": 2.47, "HSE06-D3(BJ)": 2.46, "optB88-vdW": 2.27, "rev-vdW-DF2": 2.2, "ωB97M-V": 2.61}, "agreement": "The slab's 5 methods with dispersion agree on the sign, and span 0.41 eV, or 17% of r²SCAN+rVV10's value."}, {"quantity": "reaction energy with the by-product in the gas, from the surface before it", "eV": {"r²SCAN+rVV10": 3.58, "HSE06-D3(BJ)": 3.49, "optB88-vdW": 3.58, "rev-vdW-DF2": 3.15, "ωB97M-V": 3.85}, "agreement": "The slab's 5 methods with dispersion agree on the sign, and span 0.70 eV, or 20% of r²SCAN+rVV10's value."}, {"quantity": "desorption energy of the by-product, which includes the surface's relaxation afterwards, with no barrier searched for", "eV": {"r²SCAN+rVV10": 1.1, "HSE06-D3(BJ)": 1.03, "optB88-vdW": 1.32, "rev-vdW-DF2": 0.95, "ωB97M-V": 1.23}, "agreement": "The slab's 5 methods with dispersion agree on the sign, and span 0.37 eV, or 34% of r²SCAN+rVV10's value."}], "states": [{"state": "the path's start", "is": "a minimum", "energy_eV": 0.0, "lengths_Å": {"H87–O119": 2.41, "N68–H87": 1.01, "O121–Si62": 1.7}}, {"state": "the saddle", "is": "a saddle", "energy_eV": 2.51, "lengths_Å": {"H87–O119": 0.97, "N68–H87": 2.41, "O121–Si62": 3.39}, "angles_deg": {"N68–H87–O119": 145}, "imaginary_wavenumber_per_cm": 65, "bonded_neighbours_Å": {"Si62": "N68 1.67, N56 1.79, N38 1.84, N48 1.85, Si46 2.50", "N68": "Si46 1.63, Si62 1.67", "H87": "O119 0.97", "O119": "H87 0.97, C120 1.34", "O121": "C120 1.22"}, "bader_charges_e": {"Si62": 3.15, "N68": -2.25, "H87": 0.61, "O119": -1.17, "O121": -1.24}, "gap_eV": {"r²SCAN+rVV10": 3.17, "HSE06-D3(BJ)": 4.21}, "dipole_e_Å": 0.16, "other_bonds_since_the_reactants": "N38–Si62 formed, and N38–Si46 parted"}, {"state": "the path's end", "is": "a minimum", "energy_eV": 2.47, "lengths_Å": {"H87–O119": 0.98, "N68–H87": 2.9, "O121–Si62": 3.62}, "bonded_neighbours_Å": {"Si62": "N68 1.66, N56 1.81, N38 1.82, N48 1.85, Si46 2.52", "N68": "Si46 1.62, Si62 1.66", "H87": "O119 0.98", "O119": "H87 0.98, C120 1.33", "O121": "C120 1.22"}, "bader_charges_e": {"Si62": 3.15, "N68": -2.24, "H87": 0.61, "O119": -1.19, "O121": -1.24}, "gap_eV": {"r²SCAN+rVV10": 3.19, "HSE06-D3(BJ)": 4.23}, "dipole_e_Å": 0.14, "other_bonds_since_the_reactants": "N38–Si62 formed, and N38–Si46 parted"}, {"state": "the surface after the step", "is": "a minimum", "bonded_neighbours_Å": {"Si62": "N68 1.66, N56 1.79, N38 1.83, N48 1.86, Si46 2.52", "N68": "Si46 1.62, Si62 1.66"}, "bader_charges_e": {"Si62": 3.16, "N68": -2.24}, "gap_eV": {"r²SCAN+rVV10": 3.16, "HSE06-D3(BJ)": 4.2}, "band_edges_from_the_vacuum_eV": {"r²SCAN+rVV10": {"highest_filled": -5.13, "lowest_empty": -1.97}, "HSE06-D3(BJ)": {"highest_filled": -5.78, "lowest_empty": -1.58}}, "dipole_e_Å": 0.07, "other_bonds_since_the_reactants": "N38–Si62 formed, and N38–Si46 parted"}, {"state": "the leaving gas", "is": "a molecule of C₇H₆O₂", "lengths_Å": {"H87–O119": 0.97}, "bonded_neighbours_Å": {"H87": "O119 0.97", "O119": "H87 0.97, C120 1.36", "O121": "C120 1.21"}, "bader_charges_e": {"H87": 0.6, "O119": -1.15, "O121": -1.22}, "homo_lumo_gap_eV": {"r²SCAN+rVV10": 4.55, "HSE06-D3(BJ)": 5.33}}], "vibrations_at_its_top": {"method": "r²SCAN+rVV10, harmonic, with imaginary wavenumbers written as negative", "moving_atoms": "C7H7NO2Si", "zero_point_energy_less_the_reactants_eV": -0.03, "wavenumbers_per_cm": [3628, 3338, 3186, 3182, 3171, 3161, 3144, 1732, 1636, 1616, 1520, 1477, 1401, 1375, 1340, 1231, 1191, 1178, 1127, 1096, 1048, 1043, 1020, 1009, 995, 994, 955, 864, 831, 819, 791, 718, 706, 657, 648, 629, 548, 510, 495, 450, 417, 410, 394, 377, 313, 237, 182, 132, 109, 79, 71, 67, 41, -46]}, "positions_Å": {"the saddle": "N38 6.43 -0.18 10.31; Si46 8.19 -0.81 11.89; N48 7.79 2.25 11.28; N56 4.75 1.15 12.12; Si62 6.48 1.01 11.71; N68 7.23 0.07 12.87; H87 5.50 0.88 14.33; O119 5.29 1.18 15.23; C120 5.60 2.48 15.29; O121 5.96 3.11 14.31; C122 5.53 3.04 16.65; C123 5.99 4.34 16.86; C124 6.00 4.88 18.14; C125 5.54 4.12 19.21; C126 5.07 2.83 19.00; C127 5.07 2.28 17.73; H128 6.34 4.91 16.00; H129 6.36 5.89 18.29; H130 5.54 4.55 20.21; H131 4.71 2.24 19.84; H132 4.72 1.27 17.56", "the surface after the step": "N38 6.42 -0.18 10.30; Si46 8.22 -0.82 11.91; N48 7.78 2.24 11.28; N56 4.75 1.17 12.13; Si62 6.48 0.98 11.70; N68 7.24 0.05 12.86"}, "notes_on_the_results": {"doubts": ["By the path's end, N38–Si46 parted too. The energies include that.", "At the saddle none of the step's own bonds is clearly forming or breaking: each is either well beyond a bond's length or little changed by the unstable mode, in which H87 moves most. So it's either a very loose saddle or that of another motion on the way, such as a group's turning. Values that rest on it are this path's, and a better path may lie lower."]}}, {"sort": "loss of its tail with a proton of the face's", "equation": "C₇H₅O₂* + H* → C₆H₆ + CO₂*", "reacting_bonds": {"where_the_path's_search_began": "with the proton of an NH bonded to two Si, for the third molecule that was tried", "bonds_to_form": ["H88–C108"], "bonds_to_break": ["C106–C108", "N67–H88"], "pairs_that_the_search_drew_together": ["C106–N67"]}, "outcome": "One saddle was found on the path.", "values": [{"quantity": "energy of the highest saddle, from the surface before it", "eV": {"r²SCAN+rVV10": 3.8, "HSE06-D3(BJ)": 4.03, "optB88-vdW": 3.66, "rev-vdW-DF2": 3.62}, "agreement": "The slab's 4 methods with dispersion agree on the sign, and span 0.41 eV, or 11% of r²SCAN+rVV10's value."}, {"quantity": "reaction energy with all the products on the surface, from the surface before it", "eV": {"r²SCAN+rVV10": 0.33, "HSE06-D3(BJ)": 0.35, "optB88-vdW": 0.29, "rev-vdW-DF2": 0.24}, "agreement": "The slab's 4 methods with dispersion agree on the sign, and span 0.11 eV, or 33% of r²SCAN+rVV10's value."}, {"quantity": "reaction energy with the by-product in the gas, from the surface before it", "eV": {"r²SCAN+rVV10": 0.86, "HSE06-D3(BJ)": 0.97, "optB88-vdW": 0.99, "rev-vdW-DF2": 0.74}, "agreement": "The slab's 4 methods with dispersion agree on the sign, and span 0.25 eV, or 29% of r²SCAN+rVV10's value."}, {"quantity": "desorption energy of the by-product, which includes the surface's relaxation afterwards, with no barrier searched for", "eV": {"r²SCAN+rVV10": 0.53, "HSE06-D3(BJ)": 0.62, "optB88-vdW": 0.69, "rev-vdW-DF2": 0.5}, "agreement": "The slab's 4 methods with dispersion agree on the sign, and span 0.19 eV, or 36% of r²SCAN+rVV10's value."}], "notes": ["Where two minima follow each other on the path, the saddle between them wasn't located. They can differ in conformation or in bonding."], "states": [{"state": "the saddle", "is": "a saddle", "energy_eV": 3.8, "lengths_Å": {"H88–C108": 1.1, "C106–C108": 1.68, "N67–H88": 2.45, "C106–N67": 2.55}, "angles_deg": {"C106–C108–H88": 97, "N67–H88–C108": 105}, "imaginary_wavenumber_per_cm": 112, "bonded_neighbours_Å": {"N67": "Si60 1.68, Si52 1.70", "H88": "C108 1.10", "C106": "O105 1.19, O107 1.30, C108 1.68", "C108": "H88 1.10, C113 1.44, C109 1.44, C106 1.68"}, "bader_charges_e": {"N67": -2.25, "H88": 0.15, "C106": 1.89, "C108": -0.04}, "gap_eV": {"r²SCAN+rVV10": 0.11, "HSE06-D3(BJ)": 0.87}, "dipole_e_Å": 0.94}, {"state": "the path's end", "is": "a minimum", "energy_eV": 0.33, "lengths_Å": {"H88–C108": 1.08, "C106–C108": 4.41, "N67–H88": 4.54, "C106–N67": 1.38}, "bonded_neighbours_Å": {"N67": "C106 1.38, Si52 1.78, Si60 1.79", "H88": "C108 1.08", "C106": "O105 1.20, O107 1.38, N67 1.38", "C108": "H88 1.08, C109 1.39, C113 1.39"}, "bader_charges_e": {"N67": -1.92, "H88": 0.1, "C106": 2.07, "C108": -0.02}, "gap_eV": {"r²SCAN+rVV10": 3.12, "HSE06-D3(BJ)": 4.16}, "dipole_e_Å": 0.06}, {"state": "the surface after the step", "is": "a minimum", "lengths_Å": {"C106–N67": 1.38}, "bonded_neighbours_Å": {"N67": "C106 1.38, Si52 1.78, Si60 1.79", "C106": "O105 1.20, O107 1.38, N67 1.38"}, "bader_charges_e": {"N67": -1.92, "C106": 2.07}, "gap_eV": {"r²SCAN+rVV10": 3.11, "HSE06-D3(BJ)": 4.15}, "band_edges_from_the_vacuum_eV": {"r²SCAN+rVV10": {"highest_filled": -5.09, "lowest_empty": -1.98}, "HSE06-D3(BJ)": {"highest_filled": -5.75, "lowest_empty": -1.6}}, "dipole_e_Å": 0.12}]}], "rates": {"about": "Rates are by transition-state theory, from each named method's energies on r²SCAN+rVV10's structures, with a value for each temperature. The spread is the range of the methods' logarithms. rev-vdW-DF2 and optB88-vdW are close kin, so their agreement shows little. Gases are ideal, with their translation, rigid rotation, symmetry number and spin. Calculated vibrations are r²SCAN+rVV10's harmonic ones, of the whole molecule and of the surface's light atoms that it engages. A small imaginary one counts as real, and any under 50 cm⁻¹ is raised to that. Estimated vibrations come from a rule of ours, which turns a gas's rigid motions into soft vibrations and is fitted to calculated ones, so their prefactors are only typical ones. On 919 calculated states, most of them outside that fit, it misses the free energy's thermal part by 12% on average (about 13-fold in a rate at 280 °C), and by far more with bulky ligands, so it's shifted to match a like calculated state where there is one. Every site is taken to cover 0.2 nm², to match the calculated one, to ignore its neighbours and to trap each molecule that strikes it while it's empty. Desorption follows from that by detailed balance. “At once” marks a constant over kT/h, about 10¹³ s⁻¹, where this theory fails and no spread is given. A reaction's rate is how fast an unreacted site is converted for good, if that were its only reaction. A layer's group that leaves as a molecule counts as lost only once it's in the gas. Tunnelling, other conformers and a weakly bound molecule's free gliding are left out, so the spread isn't the whole error. These are single steps on an ideal face, and not rates of growth.", "celsius": [150, 250, 350, 450], "reactions": [{"equation": "C₇H₅O₂* + H* → PhCOOH", "vibrations": "calculated", "over_its_transition_state": {"log10_prefactor_per_second_at_250_C": 13.8, "arrhenius_activation_energy_eV_at_250_C": {"r²SCAN+rVV10": 2.51, "rev-vdW-DF2": 2.26, "optB88-vdW": 2.33, "HSE06-D3(BJ)": 2.5, "ωB97M-V": 2.63}, "log10_rate_constant_per_second": {"r²SCAN+rVV10": [-16.2, -10.4, -6.6, -3.7], "rev-vdW-DF2": [-13.2, -8.0, -4.5, -2.0], "optB88-vdW": [-13.9, -8.6, -5.1, -2.5], "HSE06-D3(BJ)": [-16.0, -10.3, -6.5, -3.7], "ωB97M-V": [-17.6, -11.6, -7.5, -4.6], "spread": [4.4, 3.6, 3.0, 2.6]}}, "log10_reverse_rate_constant_per_second": {"r²SCAN+rVV10": [12.2, 12.3, 12.3, 12.4], "rev-vdW-DF2": [11.9, 12.1, 12.2, 12.2], "optB88-vdW": [11.9, 12.1, 12.2, 12.2], "HSE06-D3(BJ)": [12.2, 12.3, 12.4, 12.4], "ωB97M-V": [12.4, 12.5, 12.5, 12.5], "spread": [0.5, 0.4, 0.3, 0.3]}, "desorption_of_its_by_product": {"log10_prefactor_per_second_at_250_C": 18.0, "arrhenius_activation_energy_eV_at_250_C": {"r²SCAN+rVV10": 1.01, "rev-vdW-DF2": 0.85, "optB88-vdW": 1.22, "HSE06-D3(BJ)": 0.94, "ωB97M-V": 1.14}, "log10_rate_constant_per_second": {"r²SCAN+rVV10": [6.0, 8.3, 9.8, 10.9], "rev-vdW-DF2": [7.8, 9.8, 11.1, 12.0], "optB88-vdW": [3.4, 6.2, 8.1, 9.4], "HSE06-D3(BJ)": [6.8, 9.0, 10.4, 11.4], "ωB97M-V": [4.4, 7.0, 8.8, 10.0], "spread": [4.4, 3.6, 3.0, 2.6]}}, "log10_rate_per_site_per_second_if_it_were_the_only_reaction": {"r²SCAN+rVV10": [-22.4, -14.4, -9.1, -5.2], "rev-vdW-DF2": [-17.3, -10.3, -5.6, -2.4], "optB88-vdW": [-22.5, -14.5, -9.1, -5.3], "HSE06-D3(BJ)": [-21.4, -13.6, -8.4, -4.7], "ωB97M-V": [-25.6, -17.1, -11.3, -7.1], "spread": [8.3, 6.8, 5.7, 4.7]}}, {"equation": "C₇H₅O₂* + H* → C₆H₆ + CO₂*", "vibrations": "estimated", "over_its_transition_state": {"log10_prefactor_per_second_at_250_C": 13.8, "log10_rate_constant_per_second": {"r²SCAN+rVV10": [-31.5, -22.9, -17.0, -12.7], "rev-vdW-DF2": [-29.5, -21.2, -15.6, -11.5], "optB88-vdW": [-29.8, -21.5, -15.8, -11.8], "HSE06-D3(BJ)": [-34.2, -25.1, -18.8, -14.3], "spread": [4.7, 3.9, 3.2, 2.8]}}, "log10_rate_per_site_per_second_if_it_were_the_only_reaction": {"r²SCAN+rVV10": [-31.5, -22.9, -17.0, -12.7], "rev-vdW-DF2": [-29.5, -21.2, -15.6, -11.5], "optB88-vdW": [-29.8, -21.5, -15.8, -11.8], "HSE06-D3(BJ)": [-34.2, -25.1, -18.8, -14.3], "spread": [4.7, 3.9, 3.2, 2.8]}}]}, "notes_on_the_results": {"doubts": ["The layer is crowded, in that its weakest molecule gains 0.3 eV less than a lone one in r²SCAN+rVV10. Any one molecule's loss can relieve that, so a fast loss may only thin the layer."]}, "run_times": ["r²SCAN+rVV10 relaxation, with the learned potential PET-MAD choosing the steps, 5 runs (145 to 160 atoms): 56 to 138 s each on 16 vCPUs (AMD EPYC, Intel Xeon).", "r²SCAN+rVV10 single point, with a search for lower electronic states, 14 runs (145 to 160 atoms): 58 to 260 s each on 16 vCPUs (AMD EPYC, Intel Xeon).", "search for the step's paths with the learned potential PET-MAD and D3(BJ), 2 runs (160 atoms): 3,180 to 3,752 s each on 32 vCPUs (AMD EPYC, Intel Xeon).", "r²SCAN+rVV10 search for saddles and their ends in the DFT code, with the learned potential PET-MAD choosing the steps, 2 runs (160 atoms): 1,494 to 2,590 s each on 16 vCPUs (AMD EPYC, Intel Xeon).", "r²SCAN+rVV10 relaxation of a molecule in the DFT code, with the learned potential PET-MAD choosing the steps, 2 runs (12 to 15 atoms): 79 to 137 s each on 8 vCPUs (Intel Xeon).", "r²SCAN+rVV10 single point of a molecule in the DFT code, with a search for lower electronic states, 2 runs (12 to 15 atoms): 117 to 246 s each on 8 vCPUs (Intel Xeon).", "rev-vdW-DF2 single point of a molecule in the DFT code, with a search for lower electronic states, 2 runs (12 to 15 atoms): 52 to 95 s each on 8 vCPUs (Intel Xeon).", "optB88-vdW single point of a molecule in the DFT code, with a search for lower electronic states, 2 runs (12 to 15 atoms): 72 to 89 s each on 8 vCPUs (Intel Xeon).", "HSE06-D3(BJ) single point of a molecule in the DFT code, with a search for lower electronic states, 2 runs (12 to 15 atoms): 87 to 122 s each on 8 vCPUs (Intel Xeon).", "ωB97M-V single point of a molecule in the DFT code, with a search for lower electronic states (15 atoms): 348 s on 8 vCPUs (Intel Xeon).", "rev-vdW-DF2 single point, with a search for lower electronic states (160 atoms): 69 s on 16 vCPUs (AMD EPYC).", "optB88-vdW single point, with a search for lower electronic states (160 atoms): 219 s on 16 vCPUs (Intel Xeon).", "HSE06-D3(BJ) single point, with a search for lower electronic states (160 atoms): 451 s on 16 vCPUs (Intel Xeon).", "ωB97M-V single point, with a search for lower electronic states (160 atoms): 2,104 s on 16 vCPUs (Intel Xeon).", "rev-vdW-DF2 single points on 3 structures in the DFT code, with a search for lower electronic states, 2 runs (160 atoms): 112 to 279 s each on 16 vCPUs (AMD EPYC).", "optB88-vdW single points on 3 structures in the DFT code, with a search for lower electronic states, 2 runs (160 atoms): 180 to 415 s each on 16 vCPUs (Intel Xeon).", "HSE06-D3(BJ) single points on 3 structures in the DFT code, with a search for lower electronic states, 2 runs (160 atoms): 2,534 to 3,027 s each on 16 vCPUs (Intel Xeon).", "ωB97M-V single points on 3 structures in the DFT code, with a search for lower electronic states (160 atoms): 4,175 s on 16 vCPUs (Intel Xeon).", "r²SCAN+rVV10 force constants by finite differences in the DFT code, 11 runs (145 to 160 atoms): 177 to 1,244 s each on 16 vCPUs (AMD EPYC, Intel Xeon).", "r²SCAN+rVV10 force constants by finite differences in the DFT code (15 atoms): 508 s on 8 vCPUs (AMD EPYC)."]}